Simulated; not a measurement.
{"formula": "La2ScCrS6", "space_group": "P2_1/c", "property": "surface energy and band edges", "of": {"face": "(0 0 1)", "termination": "half a plane of La2S2, with 2 S at 1.91 Å, ScCr at 2.39 Å, 2 S at 2.88 Å and La2S2 at 4.76 Å beneath it as cut"}, "method": {"name": "r²SCAN on a slab, with HSE06 for the band edges that are marked so", "program": "dft", "known_error": "Magnets with a gap are untested, and on ten faces of other crystals ionisation energies were on average 0.8 eV too low in r²SCAN and 0.4 eV off in HSE06, and up to 1.7 and 1.1 too low."}, "notes": ["The slab was started in the crystal's magnetic order, and no other was tried at the face.", "The band edges are the crystal's own, and leave out the face's states in the gap.", "The moments are sizes, for each element's outermost atoms, however deep those lie. Each is within a sphere whose radius is about 0.4 of its atom's shortest bond, so a change in that bond at the face changes the value by that alone.", "The cut leaves half of one plane on each side, and a face that ends in a whole plane can have very different values.", "The cut breaks 17.5 La–S (2.87 to 3.28 Å) and 4.4 Cr–S (2.40 Å) bonds per nm², for the two new faces together.", "The slab's atoms weren't shaken in DFT, so any distortion that orders the orbitals at the face may have been missed. In our tests with a U on six faces whose ions have a choice of orbitals, shaking lowered two surface energies, by 12 and 23%.", "The slab is bare and stoichiometric. A learned potential (PET-OMat) chose its cut and starting positions, from which r²SCAN relaxed it, with its middle held. A reconstruction may have been missed.", "The remaining notes are on the crystal's structure and ground state.", "r²SCAN can choose the wrong magnetic order, or give one to a crystal that really has none."], "caution": "Some of these results are doubtful; see the notes after them.", "values": {"surface_energy_J_per_m2": 1.13, "ionisation_energy_eV": 4.95, "electron_affinity_eV": 3.55, "ionisation_energy_hse06_eV": 5.27, "electron_affinity_hse06_eV": 3.23, "gap_at_face_eV": 1.18, "empty_surface_states_below_conduction_bottom_eV": 0.22, "tensile_surface_stress_averaged_over_directions_N_per_m": 0.5, "outer_atoms_move_out_from_slab_middle_A": {"La": -0.43, "S": 0.09}, "moment_within_spheres_of_topmost_atoms_μB": {"Cr": 2.6}, "their_moment_within_spheres_in_the_crystal_μB": {"Cr": 2.7}}, "structure": {"cell": {"a": 6.489, "b": 7.056, "c": 11.411, "beta": 124.03}, "sites": [["La", "4e", 0.2829, 0.0917, 0.7513], ["Sc", "2a", 0, 0, 0], ["Cr", "2d", 0.5, 0, 0.5], ["S", "4e", 0.1537, 0.021, 0.2576], ["S", "4e", 0.2425, 0.6856, 0.0504], ["S", "4e", 0.3735, 0.199, 0.0516]], "relaxed_in": "r²SCAN", "starting_structure": "a calculated one from the Alexandria database", "slab": {"atoms": 60, "thickness_A": 28.4, "surface_cell": {"a": 6.49, "b": 7.06, "gamma": 90.0}}}, "ground_state": {"method": "r²SCAN", "program": "dft", "energy_above_hull_meV_per_atom": 13, "magnetic_order": "antiferromagnetic"}, "notes_on_the_results": {"notes": ["Another cut of this face, which the learned potential puts about as low or lower, wasn't calculated to the end or failed a check.", "The remaining notes are on the crystal's structure and ground state.", "Without a U, the gap in r²SCAN of a compound with moments on an open d shell can be several times too narrow."]}, "run_times": {"this_property": ["The learned potential PET-OMat, first guess at the structure, which DFT may not use (20 atoms): 8 s on 4 vCPUs (Intel Xeon).", "The learned potential PET-OMat, screening and relaxations of candidate slabs, 5 runs: from 50 s (at most 96 atoms, 1 face) to 5.5 min (at most 96 atoms, 14 faces) on 16 vCPUs (Intel Xeon), summing to 11 min.", "r²SCAN relaxation in a fixed cell, 6 runs (spin-polarised, cell with vacuum): from 62 s (40 atoms, 9 k-points, 5 steps) to 1.8 min (60 atoms, 9 k-points, 4 steps) on 16 vCPUs, summing to 8.1 min.", "r²SCAN single point, 18 runs (spin-polarised): from 10 s (20 atoms, 36 k-points) to 20 min (60 atoms, 72 k-points, cell with vacuum) on 16 vCPUs, summing to 40 min.", "r²SCAN single point (120 atoms, 40 k-points, spin-polarised, cell with vacuum): 8.9 min on 32 vCPUs (AMD EPYC).", "r²SCAN single point with band energies, 4 runs (spin-polarised): from 8 s (20 atoms, 24 k-points, bands at 1 k-point) to 2.8 min (60 atoms, 9 k-points, bands at 17 k-points, cell with vacuum) on 16 vCPUs (AMD EPYC), summing to 8.1 min.", "HSE06 single point with band energies (20 atoms, 24 k-points, bands at 1 k-point, spin-polarised): 37 s on 16 vCPUs (AMD EPYC).", "HSE06 single point, 3 runs (40 atoms, 4 k-points, spin-polarised, cell with vacuum): 1.7 to 1.9 min each on 16 vCPUs (AMD EPYC), summing to 5.3 min.", "Together these used 24 vCPU-hours.", "These runs were for 5 cuts of its faces together."]}}